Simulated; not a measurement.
{"formula": "Ca2MnGe2", "space_group": "C2/m", "property": "Bader charges", "method": {"name": "r²SCAN, with Bader's analysis of the density", "program": "our DFT code", "known_error": "In our tests on over 100 crystals, our DFT code's and VASP's mean charges of an element differed by 0.01 e in the median, and by about 0.3 e at most, in perchlorates, where our DFT code's match a calculation with all the electrons."}, "notes": ["Sites are numbered by element in the order of the structure's list, and are given only where an element's atoms differ by 0.05 e or more.", "A Bader charge is not an oxidation state: in a salt it's usually smaller, and in an alloy it also counts how the atoms share the space.", "Our own script averages the atoms' charges, and gives any maximum of the density on a bond between two like atoms of a non-metal or metalloid to those atoms.", "Electrons between the atoms, as in an electride, count as an atom's unless the density has a maximum there.", "The remaining notes are on the crystal's structure and ground state.", "r²SCAN can give a metal moments that are too large, or that the real one lacks, and can choose the wrong order."], "caution": "The crystal's structure or ground state is in some doubt; see the notes after the results.", "values": {"mean_charges_e": {"Ca": 1.35, "Mn": 0.32, "Ge": -1.51}, "charges_of_unlike_sites_e": {"Ge1": -1.35, "Ge2": -1.67}, "mean_basin_volumes_Å3": {"Ca": 14.9, "Mn": 17.8, "Ge": 32.4}}, "structure": {"cell": {"a": 11.105, "b": 4.424, "c": 10.515, "beta": 119.56}, "sites": [["Ca", "4i", 0.0073, 0, 0.1784], ["Ca", "4i", 0.1815, 0, 0.6041], ["Mn", "4i", 0.2794, 0, 0.1264], ["Ge", "4i", 0.3628, 0, 0.9364], ["Ge", "4i", 0.4877, 0, 0.6184]], "relaxed_in": "r²SCAN", "starting_structure": "a calculated one from the Alexandria database"}, "ground_state": {"method": "r²SCAN", "program": "our DFT code", "energy_above_hull_meV_per_atom": 50, "magnetic_order": "antiferromagnetic"}, "notes_on_the_results": {"notes": ["The remaining notes are on the crystal's structure and ground state.", "Against the structure on which the magnetic orders were first compared, the lowest one's relaxation strains the crystal by up to 1.3% and shifts atoms by up to 0.09 Å."]}, "run_times": {"this_property": ["Our DFT code, r²SCAN single point with Bader charges (20 atoms, 216 k-points, spin-polarised): 1.7 min on 16 vCPUs (AMD EPYC)."]}}